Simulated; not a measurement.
{"formula": "HgC10N2H8Br2", "space_group": "Cmmm", "property": "infrared spectrum", "method": {"name": "r²SCAN+rVV10, from the harmonic vibrations at Γ and the Born charges, with the response to a field in r²SCAN", "program": "dft", "known_error": "In our tests of r²SCAN on 200 measured infrared and Raman lines of 41 crystals, half of the frequencies were within 1.6% and nine in ten within 7%, soft ones worst, but no intensity was compared with a measurement."}, "notes": ["By symmetry, the optical modes are 11Ag + 11B1g + 6B2g + 5B3g, seen in Raman spectra alone; 7B1u + 11B2u + 11B3u, seen in infrared spectra alone; and 4Au, seen in neither.", "Only a few kinds of bond are examined in naming a mode's motion, so it may also stretch others.", "The lines are at their harmonic, transverse frequencies, and a negative one is imaginary. Stability away from Γ wasn't calculated. Intensities are areas, averaged over directions and for a mole of the formula as it's written. A relative one has the largest as 100, and is null where symmetry forbids the line. Brackets give the direction of the field that is absorbed. Only the main shares of the kinetic energy are given.", "Harmonic stretches of bonds to H lie several per cent above the real ones.", "The values leave out spin–orbit coupling.", "The remaining notes are on the crystal's structure and ground state.", "The gap in r²SCAN+rVV10 is typically 20 to 30% too narrow, by our tests."], "caution": "Some of these results are doubtful; see the notes after them.", "values": {"infrared_active_lines": 29, "strongest_line_cm-1": 1639, "its_intensity_km_per_mol": 327, "total_intensity_km_per_mol": 1764, "highest_polar_longitudinal_frequency_cm-1": 3203, "lines": [{"frequency_cm-1": -58, "symmetry": "Au", "relative_intensity": null, "raman_active": false, "kinetic_energy": "C 76%, H 24%", "motion": "bends C₁₀H₈N₂ groups"}, {"frequency_cm-1": -44, "symmetry": "B3g", "relative_intensity": null, "raman_active": true, "kinetic_energy": "C 77%, H 23%", "motion": "turns C₁₀H₈N₂ groups"}, {"frequency_cm-1": 37, "symmetry": "B1u (∥ c)", "relative_intensity": 10, "raman_active": false, "kinetic_energy": "Hg 56%, C 33%"}, {"frequency_cm-1": 61, "symmetry": "B1g", "relative_intensity": null, "raman_active": true, "kinetic_energy": "Br 97%"}, {"frequency_cm-1": 70, "symmetry": "B3g", "relative_intensity": null, "raman_active": true, "kinetic_energy": "Br 100%"}, {"frequency_cm-1": 75, "symmetry": "B2g", "relative_intensity": null, "raman_active": true, "kinetic_energy": "C 64%, N 29%", "motion": "turns C₁₀H₈N₂ groups"}, {"frequency_cm-1": 77, "symmetry": "B3u (∥ a)", "relative_intensity": 13, "raman_active": false, "kinetic_energy": "Br 68%, Hg 26%"}, {"frequency_cm-1": 88, "symmetry": "B1u (∥ c)", "relative_intensity": 27, "raman_active": false, "kinetic_energy": "Br 55%, C 37%"}, {"frequency_cm-1": 91, "symmetry": "B2u (∥ b)", "relative_intensity": 0, "raman_active": false, "kinetic_energy": "C 54%, Hg 37%", "motion": "shifts C₁₀H₈N₂ groups"}, {"frequency_cm-1": 107, "symmetry": "Ag", "relative_intensity": null, "raman_active": true, "kinetic_energy": "Br 99%"}, {"frequency_cm-1": 122, "symmetry": "B2u (∥ b)", "relative_intensity": 26, "raman_active": false, "kinetic_energy": "Br 68%, Hg 23%"}, {"frequency_cm-1": 147, "symmetry": "B1g", "relative_intensity": null, "raman_active": true, "kinetic_energy": "C 60%, N 30%", "motion": "turns C₁₀H₈N₂ groups"}, {"frequency_cm-1": 150, "symmetry": "B1u (∥ c)", "relative_intensity": 0, "raman_active": false, "kinetic_energy": "N 42%, C 42%", "motion": "bends C₁₀H₈N₂ groups"}, {"frequency_cm-1": 181, "symmetry": "B3u (∥ a)", "relative_intensity": 7, "raman_active": false, "kinetic_energy": "C 53%, Hg 35%", "motion": "shifts C₁₀H₈N₂ groups"}, {"frequency_cm-1": 249, "symmetry": "B2u (∥ b)", "relative_intensity": 2, "raman_active": false, "kinetic_energy": "C 62%, N 23%", "motion": "bends C₁₀H₈N₂ groups"}, {"frequency_cm-1": 251, "symmetry": "B2g", "relative_intensity": null, "raman_active": true, "kinetic_energy": "C 54%, N 35%", "motion": "bends C₁₀H₈N₂ groups"}, {"frequency_cm-1": 370, "symmetry": "Au", "relative_intensity": null, "raman_active": false, "kinetic_energy": "C 64%, H 36%", "motion": "bends C₁₀H₈N₂ groups"}, {"frequency_cm-1": 372, "symmetry": "Ag", "relative_intensity": null, "raman_active": true, "kinetic_energy": "C 66%, N 28%", "motion": "bends C₁₀H₈N₂ groups"}, {"frequency_cm-1": 385, "symmetry": "B3g", "relative_intensity": null, "raman_active": true, "kinetic_energy": "C 66%, H 34%", "motion": "bends C₁₀H₈N₂ groups"}, {"frequency_cm-1": 439, "symmetry": "B1g", "relative_intensity": null, "raman_active": true, "kinetic_energy": "C 82%, H 15%", "motion": "bends C₁₀H₈N₂ groups"}, {"frequency_cm-1": 454, "symmetry": "B1u (∥ c)", "relative_intensity": 35, "raman_active": false, "kinetic_energy": "C 54%, N 27%, H 19%", "motion": "bends C₁₀H₈N₂ groups"}, {"frequency_cm-1": 554, "symmetry": "B2g", "relative_intensity": null, "raman_active": true, "kinetic_energy": "C 47%, H 39%", "motion": "bends C₁₀H₈N₂ groups"}, {"frequency_cm-1": 647, "symmetry": "B3u (∥ a)", "relative_intensity": 30, "raman_active": false, "kinetic_energy": "C 67%, N 28%", "motion": "bends C₁₀H₈N₂ groups"}, {"frequency_cm-1": 665, "symmetry": "B1g", "relative_intensity": null, "raman_active": true, "kinetic_energy": "C 90%", "motion": "bends C₁₀H₈N₂ groups"}, {"frequency_cm-1": 690, "symmetry": "B2u (∥ b)", "relative_intensity": 1, "raman_active": false, "kinetic_energy": "C 91%", "motion": "bends C₁₀H₈N₂ groups"}, {"frequency_cm-1": 734, "symmetry": "B2g", "relative_intensity": null, "raman_active": true, "kinetic_energy": "C 41%, H 37%, N 22%", "motion": "bends C₁₀H₈N₂ groups"}, {"frequency_cm-1": 739, "symmetry": "B1u (∥ c)", "relative_intensity": 7, "raman_active": false, "kinetic_energy": "C 63%, H 20%, N 17%", "motion": "bends C₁₀H₈N₂ groups"}, {"frequency_cm-1": 786, "symmetry": "Ag", "relative_intensity": null, "raman_active": true, "kinetic_energy": "C 72%, N 19%"}, {"frequency_cm-1": 802, "symmetry": "B1u (∥ c)", "relative_intensity": 81, "raman_active": false, "kinetic_energy": "H 75%, C 20%", "motion": "bends C₁₀H₈N₂ groups"}, {"frequency_cm-1": 837, "symmetry": "Au", "relative_intensity": null, "raman_active": false, "kinetic_energy": "H 76%, C 24%", "motion": "bends C₁₀H₈N₂ groups"}, {"frequency_cm-1": 850, "symmetry": "B3g", "relative_intensity": null, "raman_active": true, "kinetic_energy": "H 77%, C 23%", "motion": "bends C₁₀H₈N₂ groups"}, {"frequency_cm-1": 855, "symmetry": "B2g", "relative_intensity": null, "raman_active": true, "kinetic_energy": "C 60%, H 40%", "motion": "bends C₁₀H₈N₂ groups"}, {"frequency_cm-1": 961, "symmetry": "B2g", "relative_intensity": null, "raman_active": true, "kinetic_energy": "H 67%, C 33%", "motion": "bends C₁₀H₈N₂ groups"}, {"frequency_cm-1": 965, "symmetry": "B1u (∥ c)", "relative_intensity": 2, "raman_active": false, "kinetic_energy": "H 73%, C 27%", "motion": "bends C₁₀H₈N₂ groups"}, {"frequency_cm-1": 972, "symmetry": "Au", "relative_intensity": null, "raman_active": false, "kinetic_energy": "H 64%, C 36%", "motion": "bends C₁₀H₈N₂ groups"}, {"frequency_cm-1": 979, "symmetry": "B3g", "relative_intensity": null, "raman_active": true, "kinetic_energy": "H 66%, C 34%", "motion": "bends C₁₀H₈N₂ groups"}, {"frequency_cm-1": 1030, "symmetry": "B3u (∥ a)", "relative_intensity": 12, "raman_active": false, "kinetic_energy": "C 63%, N 31%", "motion": "stretches C–C symmetrically"}, {"frequency_cm-1": 1033, "symmetry": "Ag", "relative_intensity": null, "raman_active": true, "kinetic_energy": "C 59%, N 34%"}, {"frequency_cm-1": 1057, "symmetry": "B3u (∥ a)", "relative_intensity": 2, "raman_active": false, "kinetic_energy": "C 82%", "motion": "bends C₁₀H₈N₂ groups"}, {"frequency_cm-1": 1100, "symmetry": "B3u (∥ a)", "relative_intensity": 22, "raman_active": false, "kinetic_energy": "H 50%, C 40%"}, {"frequency_cm-1": 1117, "symmetry": "Ag", "relative_intensity": null, "raman_active": true, "kinetic_energy": "C 56%, H 34%"}, {"frequency_cm-1": 1132, "symmetry": "B1g", "relative_intensity": null, "raman_active": true, "kinetic_energy": "H 67%, C 27%", "motion": "bends C₁₀H₈N₂ groups"}, {"frequency_cm-1": 1161, "symmetry": "B2u (∥ b)", "relative_intensity": 2, "raman_active": false, "kinetic_energy": "H 50%, C 43%"}, {"frequency_cm-1": 1236, "symmetry": "B3u (∥ a)", "relative_intensity": 37, "raman_active": false, "kinetic_energy": "H 81%, C 19%", "motion": "bends C₁₀H₈N₂ groups"}, {"frequency_cm-1": 1283, "symmetry": "Ag", "relative_intensity": null, "raman_active": true, "kinetic_energy": "H 80%, C 20%", "motion": "bends C₁₀H₈N₂ groups"}, {"frequency_cm-1": 1307, "symmetry": "Ag", "relative_intensity": null, "raman_active": true, "kinetic_energy": "C 77%, H 23%", "motion": "stretches C–C"}, {"frequency_cm-1": 1308, "symmetry": "B2u (∥ b)", "relative_intensity": 0, "raman_active": false, "kinetic_energy": "C 66%, H 21%"}, {"frequency_cm-1": 1321, "symmetry": "B1g", "relative_intensity": null, "raman_active": true, "kinetic_energy": "C 71%, N 29%", "motion": "stretches C–N antisymmetrically"}, {"frequency_cm-1": 1373, "symmetry": "B1g", "relative_intensity": null, "raman_active": true, "kinetic_energy": "H 75%, C 23%", "motion": "bends C₁₀H₈N₂ groups"}, {"frequency_cm-1": 1375, "symmetry": "B2u (∥ b)", "relative_intensity": 0, "raman_active": false, "kinetic_energy": "H 63%, N 21%, C 16%", "motion": "bends C₁₀H₈N₂ groups"}, {"frequency_cm-1": 1441, "symmetry": "B2u (∥ b)", "relative_intensity": 59, "raman_active": false, "kinetic_energy": "C 53%, H 45%"}, {"frequency_cm-1": 1469, "symmetry": "B1g", "relative_intensity": null, "raman_active": true, "kinetic_energy": "C 48%, H 39%", "motion": "stretches C–C"}, {"frequency_cm-1": 1517, "symmetry": "B3u (∥ a)", "relative_intensity": 6, "raman_active": false, "kinetic_energy": "C 48%, H 47%"}, {"frequency_cm-1": 1554, "symmetry": "Ag", "relative_intensity": null, "raman_active": true, "kinetic_energy": "C 51%, H 44%"}, {"frequency_cm-1": 1571, "symmetry": "B2u (∥ b)", "relative_intensity": 14, "raman_active": false, "kinetic_energy": "C 69%, N 19%"}, {"frequency_cm-1": 1599, "symmetry": "B1g", "relative_intensity": null, "raman_active": true, "kinetic_energy": "C 82%", "motion": "stretches C–C"}, {"frequency_cm-1": 1639, "symmetry": "B3u (∥ a)", "relative_intensity": 100, "raman_active": false, "kinetic_energy": "C 84%", "motion": "stretches C–C antisymmetrically"}, {"frequency_cm-1": 1642, "symmetry": "Ag", "relative_intensity": null, "raman_active": true, "kinetic_energy": "C 82%", "motion": "stretches C–C antisymmetrically"}, {"frequency_cm-1": 3176, "symmetry": "B3u (∥ a)", "relative_intensity": 10, "raman_active": false, "kinetic_energy": "H 92%", "motion": "stretches C–H"}, {"frequency_cm-1": 3177, "symmetry": "B1g", "relative_intensity": null, "raman_active": true, "kinetic_energy": "H 92%", "motion": "stretches C–H"}, {"frequency_cm-1": 3179, "symmetry": "B2u (∥ b)", "relative_intensity": 3, "raman_active": false, "kinetic_energy": "H 92%", "motion": "stretches C–H"}, {"frequency_cm-1": 3179, "symmetry": "Ag", "relative_intensity": null, "raman_active": true, "kinetic_energy": "H 92%", "motion": "stretches C–H"}, {"frequency_cm-1": 3188, "symmetry": "B1g", "relative_intensity": null, "raman_active": true, "kinetic_energy": "H 91%", "motion": "stretches C–H"}, {"frequency_cm-1": 3189, "symmetry": "B3u (∥ a)", "relative_intensity": 0, "raman_active": false, "kinetic_energy": "H 91%", "motion": "stretches C–H"}, {"frequency_cm-1": 3202, "symmetry": "Ag", "relative_intensity": null, "raman_active": true, "kinetic_energy": "H 91%", "motion": "stretches C–H"}, {"frequency_cm-1": 3202, "symmetry": "B2u (∥ b)", "relative_intensity": 31, "raman_active": false, "kinetic_energy": "H 92%", "motion": "stretches C–H"}]}, "structure": {"cell": {"a": 11.62, "b": 12.635, "c": 3.869}, "sites": [["N", "4g", 0.1966, 0, 0], ["H", "8p", 0.0846, 0.3289, 0], ["H", "8p", 0.203, 0.1625, 0], ["Hg", "2a", 0, 0, 0], ["C", "4g", 0.4364, 0, 0], ["C", "8p", 0.1263, 0.4055, 0], ["C", "8p", 0.2452, 0.4088, 0], ["Br", "4j", 0, 0.1703, 0.5]], "relaxed_in": "r²SCAN+rVV10", "starting_structure": "a measured one from the Crystallography Open Database"}, "ground_state": {"method": "r²SCAN+rVV10", "program": "dft", "energy_above_hull_meV_per_atom": 251, "magnetic_order": "none"}, "notes_on_the_results": {"notes": ["The second strongest line, at 802 cm⁻¹, is 81% as strong as the strongest, so a small error could make them change places.", "The Born charges, as means over directions and each element's atoms, are −0.78 for N, 0.16 for H, 2.77 for Hg, 0.02 for C and −1.35 for Br. A line's dipole needn't follow from the mean Born charges, since their principal values run from −1.34 to −0.50 for N, from −0.77 to 0.64 for C and from −1.63 to −0.94 for Br.", "The lowest vibration at Γ, at 58i cm⁻¹, is too near zero to tell whether the crystal would distort."]}, "run_times": {"this_property": ["r²SCAN+rVV10 finite-difference Γ-point phonons with their ground state (23 atoms, 64 k-points): 2.0 min on 16 vCPUs (AMD EPYC).", "r²SCAN DFPT permittivity and Born charges with their ground state (23 atoms, 64 k-points, further k-points of its own for the field's response): 20 s on 16 vCPUs (AMD EPYC).", "Together these used 37 vCPU-minutes."]}}